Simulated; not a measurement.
{"formula": "Ca2Mg3Ir2", "space_group": "C2/m", "property": "Mössbauer parameters", "of": {"nucleus": "193Ir"}, "method": {"name": "r²SCAN", "program": "dft", "known_error": "These runs use's own PAW data, which differ from the ground state's."}, "notes": ["Spin–orbit coupling is left out, which can move the gradients at and beside Ir. In our tests it moved some heavy elements' by next to nothing, and Bi's in Bi₂Se₃ by over half.", "Where the asymmetry is near 1, the signs and Vzz's axis say little."], "values": {"sites": {"Ir": {"isomer_shift_mm_per_s": 1.31, "quadrupole_splitting_mm_per_s": -2.58, "Vzz_1e21_V_per_m2": -14.7, "asymmetry": 0.94, "Vzz_axis": "towards a neighbouring Mg"}}}, "structure": {"cell": {"a": 10.354, "b": 4.257, "c": 7.482, "beta": 113.86}, "sites": [["Ca", "4i", 0.3543, 0, 0.2056], ["Mg", "2a", 0, 0, 0], ["Mg", "4i", 0.1461, 0, 0.4336], ["Ir", "4i", 0.3593, 0, 0.7981]], "relaxed_in": "r²SCAN", "starting_structure": "a calculated one from the Alexandria database"}, "ground_state": {"method": "r²SCAN", "program": "dft", "energy_above_hull_meV_per_atom": 34, "magnetic_order": "none"}, "notes_on_the_results": {"notes": ["The parameters are for atoms at rest. Velocities are for the γ ray of 73 keV. The splitting has the sign of eQVzz, for the ground level's tabulated quadrupole moment Q of +751 mb (Stone, IAEA, INDC(NDS)-0833, 2021).", "By Löwdin's projections in the DFT code, Ir's d orbitals hold 8.66 electrons, and dxy + dx²−y² − (dxz + dyz)/2 − dz² is +0.05, with z along the axis of Vzz. These counts move charge from anions to cations, so they compare only between sites with like neighbours, and to about 0.03 electron. A positive imbalance makes Vzz more positive, but uneven p orbitals, which aren't counted, often outweigh it.", "The isomer shift is against Ir metal, from the density at the nucleus by a straight line that is fitted to the measured shifts of 7 sites. So few sites make the known error itself unsure, and five of them are complex ions, which we calculated in salts of our own choice."]}, "run_times": {"this_property": ["r²SCAN single point with electric field gradients (7 atoms, 2,800 k-points): 85 s on 16 vCPUs (Intel Xeon).", "r²SCAN single point with electric field gradients on a coarser k-mesh as a check (7 atoms, 1,323 k-points): 1.9 min on 4 vCPUs (Intel Xeon).", "r²SCAN single point (7 atoms, 576 k-points): 26 s on 4 vCPUs (AMD EPYC).", "Together these used 32 vCPU-minutes."]}}